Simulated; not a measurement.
{"formula": "Ta4Ir5Sb5", "space_group": "I-4", "property": "lattice thermal conductivity", "of": {"temperature_K": 300}, "method": {"name": "the phonons' Boltzmann equation with three-phonon, four-phonon and isotope scattering, and wave-like tunnelling between branches, on forces from r²SCAN", "program": "The DFT code, phono3py 4.13 and FourPhonon 1.3, with our own scripts for the force constants", "known_error": "In our test of r²SCAN near 300 K on 44 crystals that are bonded in three dimensions, it lay typically 13% above single crystals' measured values and 50% above polycrystals', and one in ten was off by a factor of 2."}, "notes": ["The conductivity is a mean over directions, for the perfect lattice as it is at 0 K, whether or not that survives to this temperature.", "The force constants were fitted to the forces in 100 randomly displaced supercells, with Born charges found by perturbation theory with r²SCAN.", "The strongest bonds set the cubic forces' share, which says little of a loosely held atom.", "The carriers' medians are weighted by the heat that each mode carries, and that of the free path needn't be the product of the other two. These medians follow whichever modes still carry the heat, so more scattering can raise them.", "Branches are counted from the lowest at each wavevector.", "The phonons' mesh has 450 wavevectors, and a listed mode's share of the heat is that of all its equivalent wavevectors together. The modes nearest Γ also stand for the longer waves that the mesh misses, so their shares, and those of the lowest frequencies, depend on the mesh.", "Tunnelling between branches is in the conductivity, and is left out of the shares of the heat and of the medians.", "The grains' walls are taken to scatter every phonon. The values by axis within one grain include tunnelling.", "The crystal is taken as perfectly ordered, and any mixing of its elements on one kind of site, as in a solid solution, would usually lower the conductivity, and greatly if their masses differ widely.", "An element's sites are numbered in the order in which the structure lists them.", "Wavevectors q are in the reciprocal axes of the conventional cell.", "The values leave out spin–orbit coupling."], "caution": "The crystal's structure or ground state is in some doubt; see the notes after the results.", "structure": {"cell": {"a": 9.732, "c": 6.221}, "sites": [["Ta", "8g", 0.0974, 0.1983, 0.2538], ["Ir", "2a", 0, 0, 0], ["Ir", "8g", 0.1089, 0.715, 0.4758], ["Sb", "2c", 0, 0.5, 0.25], ["Sb", "8g", 0.089, 0.2185, 0.7572]], "relaxed_in": "r²SCAN", "starting_structure": "a calculated one from the Open Quantum Materials Database"}, "values": {"conductivity_W_per_m_K": 13, "conductivity_by_axis_W_per_m_K": {"a": 12, "b": 12, "c": 13}, "isotopically_pure_conductivity_W_per_m_K": 13, "conductivity_in_100_nm_grains_W_per_m_K": 6.1, "conductivity_by_axis_within_one_100_nm_grain_W_per_m_K": {"a": 6.0, "b": 6.0, "c": 6.5}, "frequency_below_which_heat_is_carried_in_100_nm_grains_cm-1": {"50%": 68, "90%": 142}, "percent_of_heat_by_the_lowest_three_branches_in_100_nm_grains": 56, "lattice_thermal_diffusivity_mm2_per_s": 6.7, "isochoric_heat_capacity_MJ_per_m3_K": 1.88, "heat_carriers": {"median_free_path_nm": 100, "median_speed_km_per_s": 2.3, "median_lifetime_ps": 40, "percent_of_heat_capacity_that_carries_half_the_heat": 1.3}, "frequency_below_which_heat_is_carried_cm-1": {"50%": 49, "90%": 111}, "percent_of_heat_by_frequency_cm-1": {"0 to 20": 11, "20 to 40": 27, "40 to 60": 24, "60 to 80": 15, "80 to 100": 10, "100 to 120": 6, "120 to 140": 2, "140 to 160": 3, "over 160": 3}, "percent_of_heat_by_branch": {"1": 28, "2": 22, "3": 25, "4": 3, "5": 4, "6": 3, "7 to 42": 16}, "modes_that_carry_the_most_heat": [{"branch": 3, "at": "q = (1/5, 0, 0)", "equivalent_wavevectors": 4, "frequency_cm-1": 30, "speed_km_per_s": 4.4, "lifetime_ps": 120, "percent_of_heat": 4.6}, {"branch": 3, "at": "q = (1/5, 0, 1/9)", "equivalent_wavevectors": 8, "frequency_cm-1": 41, "speed_km_per_s": 4.4, "lifetime_ps": 60, "percent_of_heat": 3.7}, {"branch": 1, "at": "q = (1/5, 0, 1/9)", "equivalent_wavevectors": 8, "frequency_cm-1": 19, "speed_km_per_s": 2.1, "lifetime_ps": 220, "percent_of_heat": 3.2}, {"branch": 1, "at": "q = (1/5, 0, 0)", "equivalent_wavevectors": 4, "frequency_cm-1": 16, "speed_km_per_s": 2.4, "lifetime_ps": 260, "percent_of_heat": 2.9}, {"branch": 3, "at": "q = (0, 0, 1/9)", "equivalent_wavevectors": 2, "frequency_cm-1": 26, "speed_km_per_s": 4.4, "lifetime_ps": 180, "percent_of_heat": 2.8}, {"branch": 2, "at": "q = (1/5, 0, 1/9)", "equivalent_wavevectors": 8, "frequency_cm-1": 22, "speed_km_per_s": 2.5, "lifetime_ps": 120, "percent_of_heat": 2.4}, {"branch": 2, "at": "q = (1/5, 0, 0)", "equivalent_wavevectors": 4, "frequency_cm-1": 17, "speed_km_per_s": 2.5, "lifetime_ps": 190, "percent_of_heat": 2.3}, {"branch": 3, "at": "q = (1/5, 1/5, 1/9)", "equivalent_wavevectors": 8, "frequency_cm-1": 51, "speed_km_per_s": 4.3, "lifetime_ps": 43, "percent_of_heat": 2.2}], "heat_capacity_weighted_anharmonic_linewidth_percent_of_frequency": 0.3, "cubic_forces_at_classical_thermal_displacements_percent_of_harmonic": 12, "four_phonon_percent_of_heat_carrying_phonons_scattering": 2, "tunnelling_percent_of_conductivity": 1}, "ground_state": {"method": "r²SCAN", "program": "dft", "energy_above_hull_meV_per_atom": 0, "magnetic_order": "none"}, "notes_on_the_results": {"notes": ["The conductivity would be 3% higher without four-phonon scattering, and unchanged in the relaxation-time approximation.", "Our own correction for the longest sound waves, which phono3py's mesh samples poorly, gives 13% of the conductivity.", "By the fitted force constants, the lowest optical mode at Γ is 90 cm⁻¹, moving the atoms mostly perpendicular to c, with 48% of its kinetic energy on Ir (48% on Ir2), 37% on Sb (26% on Sb2 and 11% on Sb1) and 14% on Ta; and the lowest mode of the waves that double the cell, at q = (1/2, 1/2, 0), is 48 cm⁻¹, moving the atoms mostly perpendicular to c, with 43% of its kinetic energy on Ir (26% on Ir2 and 16% on Ir1), 32% on Ta and 25% on Sb (24% on Sb2). A mode can be low because its atoms are heavy, so these shares needn't show which atom is held most loosely.", "A separate calculation of its harmonic spectrum, by frozen waves, found no imaginary mode at its own wavevectors.", "The remaining notes are on the crystal's structure and ground state.", "Without spin–orbit coupling, a narrow gap in r²SCAN of a compound of Sb, Te, Hg or Tl can be too wide as well as too narrow."]}, "run_times": {"this_property": ["Drawing of randomly displaced supercells: 2 s on 4 vCPUs (AMD EPYC).", "r²SCAN single point, 102 runs: from 6 s (42 atoms, 2×2×2 k-mesh) to 83 s (70 atoms, 9 k-points) on 16 vCPUs, summing to 44 min.", "r²SCAN single point, 2 runs (42 atoms, 6 k-points): 35 to 37 s each on 4 vCPUs (Intel Xeon).", "r²SCAN DFPT permittivity and Born charges with their ground state (14 atoms, 48 k-points, further k-points of its own for the field's response): 19 s on 16 vCPUs (AMD EPYC).", "phono3py and FourPhonon, phonon Boltzmann transport with three-phonon scattering and randomly sampled four-phonon processes, after a fit of force constants to given forces (14 atoms, 450 three-phonon q-points): 3.5 min on 16 vCPUs (AMD EPYC).", "Together these used 13 vCPU-hours."]}}